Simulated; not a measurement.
{"formula": "La12Cu5In", "space_group": "Immm", "property": "orbital make-up of the electronic states", "method": {"name": "r²SCAN, with Löwdin's projections of the states", "program": "our DFT code", "known_error": "In our tests on 61 crystals, our DFT code and VASP agreed within 0.05 eV on a centre and 1 point on a share nine times in ten, but another choice of orbitals often changes a share by 10 to 60% of itself, and typically moves a centre by 0.1 eV, or by 0.3 for an early metal's d and 0.7 for a metal's p."}, "notes": ["Our DFT code projects the states on free atoms' orbitals, made orthogonal by Löwdin's method, and our own script averages over energy, so counts and shares are approximate.", "A shell's centre is the mean energy of the middle 80% of its filled states, over all its element's atoms, and its marks are the means around their 10% and 90% points. Its count includes its share of the bonds, so a formally empty shell has one too.", "Energies are from the Fermi level, and states are counted down to −12 eV, or −17 for La 5d, In 5s and In 5p. A shell may have gaps between its marks, so its centre is a mean and needn't be a level. Weight in a distant band can pull a mark far out, and the centre too.", "Densities of states are of both spins, and are converged to about 5%, except beside narrow peaks and in dips. Those at the Fermi level are averaged over about 0.1 eV, so beside a steep edge they take in its tail.", "The rest of the states lies in shells that aren't named, such as most elements' outer s, or in no orbital, as between the atoms. Most metals' empty p shells aren't projected on, so their neighbours' counts and shares take in part of that weight.", "The d shell of La is wide enough to take in part of the neighbours' states, so its weight in the filled states and at the Fermi level can be too high.", "The f shell of La is empty in the free atom, so its count is mixed in from other states, and its weight in the filled states and at the Fermi level depends much on the projection.", "These states are calculated without spin–orbit coupling, which would split In 5p."], "caution": "The crystal's structure or ground state is in some doubt; see the notes after the results.", "structure": {"cell": {"a": 9.473, "b": 10.221, "c": 11.167}, "sites": [["La", "8l", 0, 0.1869, 0.2154], ["La", "8m", 0.307, 0, 0.3246], ["La", "8n", 0.2922, 0.1813, 0], ["Cu", "2a", 0, 0, 0], ["Cu", "4g", 0, 0.3608, 0], ["Cu", "4j", 0.5, 0, 0.1158], ["In", "2c", 0.5, 0.5, 0]], "relaxed_in": "r²SCAN", "starting_structure": "a calculated one from the Alexandria database"}, "values": {"filled_shells": {"La 5d": {"electrons_per_atom": 2.3, "centre_eV": -1.28, "lower_mark_eV": -3.6, "upper_mark_eV": -0.2}, "La 4f": {"electrons_per_atom": 0.1, "centre_eV": -1.1, "lower_mark_eV": -3.4, "upper_mark_eV": -0.1}, "Cu 3d": {"electrons_per_atom": 9.6, "centre_eV": -3.33, "lower_mark_eV": -3.7, "upper_mark_eV": -2.9}, "In 5s": {"electrons_per_atom": 1.2, "centre_eV": -5.29, "lower_mark_eV": -5.5, "upper_mark_eV": -3.7}, "In 5p": {"electrons_per_atom": 2.3, "centre_eV": -1.22, "lower_mark_eV": -2.0, "upper_mark_eV": -0.3}}, "states_at_the_fermi_level_per_eV_per_atom": 1.04, "mean_states_per_eV_per_atom_in_ranges_from_the_fermi_level": {"−1.5 to 0 eV": 0.95, "−0.3 to 0 eV": 1.08, "0 to 0.3 eV": 1.12, "0 to 1.5 eV": 1.49}, "shares_at_the_fermi_level_percent": {"La 5d": 72, "La 4f": 7, "Cu 3d": 3, "In 5p": 3, "the rest": 15}, "states_at_the_fermi_level_per_eV_per_atom_of_its_element": {"La 5d": 1.13, "La 4f": 0.11, "Cu 3d": 0.13, "In 5s": 0.021, "In 5p": 0.53}}, "ground_state": {"method": "r²SCAN", "program": "our DFT code", "energy_above_hull_meV_per_atom": 29, "magnetic_order": "ferromagnetic", "kind_of_order_is_decided_in_this_method": false}, "notes_on_the_results": {"notes": ["Within 1.5 eV of the Fermi level the density of states, per eV and atom and averaged over about 0.1 eV, is highest (2.00) at the upper end of that range. Within 1.5 eV of the Fermi level it is lowest (0.65) at −1.40 eV.", "The remaining notes are on the crystal's structure and ground state.", "DFT often gives a metal weak moments that the real one lacks, so this one's may not be real."]}, "run_times": {"this_property": ["Our DFT code, r²SCAN single point with density of states (18 atoms, 5×5×5 k-mesh, 10×10×10 k-mesh for the density of states, spin-polarised): 23 min on 16 vCPUs (Intel Xeon)."]}}